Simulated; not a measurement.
{"formula": "CsRb2Ag3Sb2", "space_group": "R-3m", "property": "refractive index and optical absorption", "method": {"name": "r²SCAN+rVV10 by independent particles, moved to HSE06's gap, without excitons, local fields, phonons or spin–orbit coupling", "program": "dft", "known_error": "In our tests on 54 crystals with direct gaps over 1.2 eV, it missed the refractive index measured below the gap by 3% on average, while Abbe numbers were about a quarter too high, and absorption near the edge was often only half the measured."}, "notes": ["The onsets share the error of HSE06's gap. In our tests on 80 compounds of Cu or Ag, HSE06 missed the measured gap by 0.35 eV on average, and was usually too narrow.", "Coordinates of k are in the reciprocal axes of the conventional cell.", "The remaining notes are on the crystal's structure and ground state.", "The gap in r²SCAN+rVV10 is typically 20 to 30% too narrow, by our tests."], "caution": "Some of these results are doubtful; see the notes after them.", "values": {"refractive_index_at_long_wavelengths": 2.77, "electronic_permittivity": 7.68, "refractive_index_at_589_nm": 3.58, "refractive_index_at_589_nm_by_polarisation": {"across c": 3.55, "along c": 3.65}, "birefringence_at_long_wavelengths": 0.08, "birefringence_at_589_nm": 0.096, "abbe_number": null, "onset_of_direct_absorption_at_1_per_μm_eV": 1.86, "onset_above_band_gap_eV": 0.19, "onset_of_direct_absorption_at_10_per_μm_eV": 2.26, "direct_absorption_at_589_nm_per_μm": 5.5, "efficiency_of_an_ideal_solar_cell_0.5_μm_thick_by_direct_absorption_percent": 22.3}, "structure": {"cell": {"a": 6.372, "c": 22.941}, "sites": [["Cs", "3a", 0, 0, 0], ["Rb", "6c", 0, 0, 0.4139], ["Ag", "9d", 0.5, 0, 0.5], ["Sb", "6c", 0, 0, 0.2531]], "relaxed_in": "r²SCAN+rVV10", "starting_structure": "a calculated one from the Open Quantum Materials Database"}, "ground_state": {"method": "r²SCAN+rVV10", "program": "dft", "energy_above_hull_meV_per_atom": 0, "magnetic_order": "none"}, "notes_on_the_results": {"notes": ["Every transition is moved up by 0.30 eV, which makes the least direct gap 1.85 eV, as in HSE06. The band gap in HSE06 is 1.67 eV, and without phonons nothing is absorbed between the two.", "The transition across r²SCAN+rVV10's least direct gap, at the zone-boundary point k = (0, 0, 1.5), is allowed: its Kane energy 2|p|²/m is 3.35 eV, as a mean over polarisations (5.0 across c and 0.00 along c). That is summed over the 2 transitions within about 0.03 eV of the lowest.", "The polarisations' onsets lie close together: their spread, from where one reaches 1 per μm to where all do, is 0.08 eV.", "Up to 9 eV, the mean ε₂, smoothed by 0.1 eV, has a peak of 13 at 3.6 eV.", "Light of 589 nm lies above the direct gap, so the index there is the real part of a complex one, which we haven't tested and which can change fast with the wavelength. The mean index rises by 0.6967 from 656 to 486 nm, for an Abbe number of 3.7, which doesn't count, since the crystal absorbs at or near those wavelengths.", "Sunlight (AM1.5G) offers 23.4 mA/cm² above the band gap of 1.67 eV, of which a film 500 nm thick on a mirror, with no reflection at its front, absorbs 17.8 by direct transitions. With only the radiative loss of a perfect absorber with that gap, a film's efficiency would be 22.3%.", "Spin–orbit coupling, which is left out, narrows the least direct gap by 0.10 eV, and may move the onsets by as much."]}, "run_times": {"this_property": ["HSE06 single point with band energies (8 atoms, 108 k-points, bands at 4 k-points): 36 s on 16 vCPUs (AMD EPYC).", "r²SCAN+rVV10 single point with independent-particle optics (8 atoms, 108 k-points, 104 bands, k·p interpolation between the k-points): 31 s on 4 vCPUs (AMD EPYC).", "r²SCAN+rVV10 single point with independent-particle optics (8 atoms, 108 k-points, 1 k-point for the optics, 17 empty bands): 19 s on 4 vCPUs (AMD EPYC).", "Together these used 13 vCPU-minutes."]}}